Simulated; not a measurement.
{"formula": "Sr2CoWO6", "space_group": "C2/m", "property": "refractive index and optical absorption", "method": {"name": "r²SCAN+U by independent particles, moved to HSE06's gap, without excitons, local fields, phonons or spin–orbit coupling", "program": "dft", "known_error": "We have no test on magnets, and in our tests on 54 other crystals with direct gaps over 1.2 eV, it missed the refractive index measured below the gap by 3% on average."}, "notes": ["In a magnet one shift for all transitions is crude, and those within an ion's own shell, which colour many such crystals, are missing. If p, d or f levels of W form a band edge, spin–orbit coupling mixes them, which can brighten a weak or forbidden transition, though not one that parity forbids, and can shrink the spread between polarisations.", "The onsets share the error of HSE06's gap. In our tests on 44 magnetic insulators of 3d metals, HSE06 missed the measured gap, mostly an edge of absorption, by 0.7 eV on average, and was usually too wide.", "The remaining notes are on the crystal's structure and ground state.", "A measured crystal that otherwise matches it is reported with a distortion to a lower symmetry, which the calculated one lacks.", "In our tests on oxides, the gap in r²SCAN with a U missed measured ones by 0.5 eV on average, and was about as often too wide as too narrow.", "r²SCAN+U can choose the wrong magnetic order, or give one to a crystal that really has none."], "structure": {"cell": {"a": 9.719, "b": 5.596, "c": 5.647, "beta": 125.54}, "sites": [["Sr", "4i", 0.2512, 0, 0.7467], ["Co", "2a", 0, 0, 0], ["W", "2d", 0, 0.5, 0.5], ["O", "4i", 0.2608, 0, 0.2042], ["O", "8j", 0.03, 0.2595, 0.2917]], "relaxed_in": "r²SCAN+U (U = 2.3 eV on Co and 3 eV on W)", "starting_structure": "a calculated one from the Materials Project"}, "values": {"refractive_index_at_long_wavelengths": 2.15, "electronic_permittivity": 4.61, "refractive_index_at_589_nm": 2.23, "refractive_index_at_589_nm_by_polarisation": {"at 56° from a": 2.22, "along b": 2.23, "at 21° from c": 2.23}, "birefringence_at_long_wavelengths": 0.012, "birefringence_at_589_nm": 0.014, "abbe_number": 19, "onset_of_direct_absorption_at_1_per_μm_eV": 3.64, "onset_above_band_gap_eV": 0.45, "onset_of_direct_absorption_at_10_per_μm_eV": 4.04, "direct_absorption_at_589_nm_per_μm": 0, "efficiency_of_an_ideal_solar_cell_0.5_μm_thick_by_direct_absorption_percent": 0.9}, "ground_state": {"method": "r²SCAN+U", "program": "dft", "energy_above_hull_meV_per_atom": 0, "magnetic_order": "antiferromagnetic"}, "notes_on_the_results": {"notes": ["Every transition is moved up by 0.69 eV, which makes the least direct gap 3.36 eV, as in HSE06. The band gap in HSE06 is 3.19 eV, and without phonons nothing is absorbed between the two.", "The transition across r²SCAN+U's least direct gap is forbidden or nearly so: its Kane energy 2|p|²/m is under 0.01 eV. The first transition at that point whose mean Kane energy is 1 eV or more lies 1.11 eV higher.", "Some polarisation reaches 1 per μm at 3.60 eV, and at 3.85 eV all of them do, a spread of 0.25 eV. The first polarisation lies along b and the last nearly perpendicular to the ab plane, 90° apart.", "Up to 10 eV, the mean ε₂, smoothed by 0.1 eV, has peaks of 2.5 at 4.3 eV and 7.7 at 6.0 eV.", "Sunlight (AM1.5G) offers 1.1 mA/cm² above the band gap of 3.19 eV, of which a film 500 nm thick on a mirror, with no reflection at its front, absorbs 0.3 by direct transitions. With only the radiative loss of a perfect absorber with that gap, a film's efficiency would be 0.9%."]}, "run_times": {"this_property": ["HSE06 single point with band energies (20 atoms, 30 k-points, bands at 5 k-points, spin-polarised): 81 s on 16 vCPUs (AMD EPYC).", "r²SCAN+U single point with independent-particle optics (20 atoms, 192 k-points, 183 bands, k·p interpolation between the k-points, spin-polarised): 2.1 min on 16 vCPUs (AMD EPYC).", "r²SCAN+U single point with independent-particle optics (20 atoms, 192 k-points, 1 k-point for the optics, 71 empty bands, spin-polarised): 72 s on 16 vCPUs (AMD EPYC).", "Together these used 75 vCPU-minutes."]}}